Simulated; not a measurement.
{"step": "MoOCl4* → MoOCl3* + Cl*", "covered_by": "O*, 12 in the cell, or 10.8 a nm²", "face": "Mo(321)", "about": "Part of a network of reactions for the thermal atomic layer deposition of Mo on itself. The slab was cut from the crystal at rev-vdW-DF2's lattice (a = 3.149 Å), and is 8.2 Å thick, with its lowest 45% of atoms held. It has narrow (110) terraces, between close-packed steps. In rev-vdW-DF2's tests of this slab with Cl, CO and an adatom, a finer k-mesh than the energies' moved an energy of adsorption by up to 0.02 eV (0.9%), a wider cell (where the site was the same) by 0.010 eV (0.5%), and more held layers by 0.007 eV (0.4%), where the percentages are of those energies' mean size.", "method": "Plane-wave PAW DFT in our DFT code. rev-vdW-DF2 made the structures and vibrations, from starts that learned potentials proposed, and r²SCAN+rVV10, optB88-vdW and RPBE are single points on those structures. optB88-vdW is close kin to rev-vdW-DF2, so their agreement shows little. RPBE has no dispersion, so it binds large fragments too weakly, to the slab and to each other. A star marks what is adsorbed. Energies are electronic, with no zero-point energy unless they say so. PET-MAD ran with D3 dispersion. The slab is Mo66, with its lowest 30 atoms held, in a cell of 1.11 nm² by 25 Å, with a dipole correction. Its k-mesh is 2×2 shifted for structures and 3×3 for energies, which are extrapolated from a Gaussian smearing of 0.2 eV. Each energy had a search for lower electronic states. rev-vdW-DF2's also tested for a magnet, and the other methods have spin only where it found one. In a bond or a structure the slab's atoms are marked (s) and the layer's (l), and z is from the slab's highest atom under the layer alone. Atoms count as bonded within 1.22 times the sum of their covalent radii plus 0.1 Å, and hollows of different stacking aren't told apart. Wavenumbers are with the slab held still, so by the reduced mass the stretch of a bond to one of its atoms is too low, by up to about half where that atom is much the lighter. The layer is held still too, so the stretch of a heavy atom's bond to one of its light atoms can be several times too low. The layer's copies are spectators, and whatever the equation names is added to them. Every structure has that same count, which stay whole on the slab but are arranged anew, and its energy is taken against the layer alone, as its own search arranged it, which needn't be the lowest way. What is added can squeeze the spectators into the rest of a small cell, which can cost more than on a wide face at this coverage. Only a metal atom that is added, bare or in a complex, may bond to spectators, and not if one of its ligands is their like. Any other bond to one counts as another species, and so as another step. Whether such a layer would form, or last at a process's temperature, isn't tested here. Each reactant and product is at its lowest found, in a cell of its own with the whole layer. But MoOCl4* was sought by landing the free molecule, so a lower form may lie behind a barrier. A path may pass through such a form, and the values still count from the given one.", "the_layer_alone_in_rev-vdW-DF2": {"copies_by_their_bonds": {"O to 3 Mo": 12}}, "search": "The learned potential PET-MAD began 18 scans and 40 guesses with the bonds half made, tried tops in 80 further arrangements of the spectators, and refined the lowest. DFT tried 2 of its lowest paths, and a lower one may exist. Moves between sites, of the spectators too, are taken to be faster than the step.", "known_errors": ["Against 15 barriers of small molecules on Ru, Rh, Ir and NiAl, derived from measurements (three are those of functionals that match molecular beams, one of them RPBE), the mean absolute error was 0.41 eV (46% of the mean size) in rev-vdW-DF2, 0.50 (55%) in r²SCAN+rVV10, 0.35 (39%) in optB88-vdW and 0.16 (18%) in RPBE. On average rev-vdW-DF2 put the 7 from the gas 0.56 eV (77%) too low, the 5 splittings on the surface 0.29 eV (31%) too low and the 3 recombinations 0.28 eV (22%) too high. In rev-vdW-DF2, 29 differences between them of over 0.2 eV (0.87 on average) were 58% off, and 86% had the right sign. So rev-vdW-DF2 missed our pass mark (0.2 eV and 25%, with differences under 50% off and 85% right in sign). RPBE met it. Trends between faces are barely tested. No measured case had a halogen, a precursor or a large ligand, or was on Mo or a silicide.", "In all 26 whole reactions that were checked against tabulated enthalpies (of metal halides, carbonyls and RuO₄), all four methods put the way from the gaseous precursor to the film too far uphill, by a mean 1.6 to 1.9 eV a molecule (47% to 57% of the mean size). Their spread doesn't show this error, and how it's shared among the steps is unknown.", "That check is of clean faces. Among spectators only two values were checked, water's binding among O on Ru and CO's barrier to burning among O on Rh (with 0.44 of a layer, against the measured 0.5), and the mean absolute error was 0.18 eV (20% of the mean size) in rev-vdW-DF2, 0.33 (37%) in r²SCAN+rVV10, 0.18 (21%) in optB88-vdW and 0.27 (30%) in RPBE. These are too few for a pass.", "A lower arrangement may exist. A fragment that is no step's reactant has seldom had such a start.", "Of 161 random states and tops on covered faces, a search twice as long from another seed found one lower by over 0.1 eV for 29 (18%), by 1.12 eV at most, and only a higher one for 25. It found one for 1 of the 2 that had none.", "In 14 random cases with no spin in the narrower cells, VASP's r²SCAN+rVV10 gave the saddles' heights over their two ends within 0.008 eV of this program's on average (1.0% of their mean size), and 0.04 eV at worst."], "outcome": "The top is a saddle that was converged on DFT's forces, with a negative curvature along its mode. DFT relaxations from its two sides gave the structures before and after it. Those could stop at 0.05 eV/Å, so either may be a shelf and no true minimum.", "top_above_the_reactants_eV": {"covered": {"rev-vdW-DF2": 0.87, "r²SCAN+rVV10": 0.88, "optB88-vdW": 0.89, "RPBE": 0.63, "range": "0.26 eV, 32% of their mean size (0.02 eV without RPBE)"}, "clean": {"rev-vdW-DF2": 0.08, "r²SCAN+rVV10": 0.06, "optB88-vdW": 0.08, "RPBE": 0.05}}, "top_above_the_free_molecule_eV": {"covered": {"rev-vdW-DF2": -2.5, "r²SCAN+rVV10": -2.98, "optB88-vdW": -2.46, "RPBE": -0.22, "range": "2.76 eV, 135% of their mean size (0.52 eV without RPBE)", "signs": "agree"}, "clean": {"rev-vdW-DF2": -6.79, "r²SCAN+rVV10": -7.53, "optB88-vdW": -6.72, "RPBE": -4.6}}, "rise_of_the_top_from_the_clean_face_eV": {"rev-vdW-DF2": 4.29, "r²SCAN+rVV10": 4.55, "optB88-vdW": 4.25, "RPBE": 4.37, "range": "0.30 eV, 7% of their mean size (0.30 eV without RPBE)", "signs": "agree"}, "rates": {"about": "By transition-state theory, at kT/h over the highest in free energy of the top and the two sides, with no tunnelling, diffusion or count of equivalent paths. Where two fragments meet, a constant is per site, and is to be multiplied by both coverages. The adsorbate's atoms vibrate harmonically on a rigid slab, with imaginary modes and those under 50 cm⁻¹ raised to that, which understates the entropy of what is loosely bound. They leave out the layer's own vibrations and the entropy of its arrangements. The products apart have no energy here, so no rise to them is counted.", "°C": [200, 300, 400], "forward": {"rev-vdW-DF2_zero_point_change_to_the_top_eV": -0.01, "rev-vdW-DF2_prefactor_over_the_top_at_300_°C_per_s": "6.0e+12", "log10_rate_constant_per_s": {"rev-vdW-DF2": [3.5, 5.2, 6.3], "r²SCAN+rVV10": [3.4, 5.1, 6.2], "optB88-vdW": [3.4, 5.1, 6.2], "RPBE": [6.1, 7.3, 8.1], "range": [2.7, 2.2, 1.9], "range_without_RPBE": [0.1, 0.1, 0.1]}}, "from_the_gas": {"about": "Of an ideal gas that is trapped at every collision, and then either leaves or takes this step, on 15 sites a nm². It assumes a free way to where the path begins, which may be a ready hole in the layer, so the real chance may be orders of magnitude lower.", "collisions_per_site_and_s_at_10_Pa": [5100.0, 4600.0, 4300.0], "log10_chance_per_collision_if_the_way_in_is_free": {"rev-vdW-DF2": [0.0, 0.0, 0.0], "r²SCAN+rVV10": [0.0, 0.0, 0.0], "optB88-vdW": [0.0, 0.0, 0.0], "RPBE": [-4.9, -5.1, -5.2], "range": [4.9, 5.1, 5.2], "range_without_RPBE": [0.0, 0.0, 0.0]}}}, "in_rev-vdW-DF2": {"apart": {"MoOCl4*": "Mo to 4 Mo; Cl to 2 Mo (×2); Cl to 3 Mo; O to 3 Mo"}, "along_the_path": {"before": {"eV_against_the_top_on_the_structures_mesh": -0.15, "parting_Mo1–Cl2_Å": 2.54, "bonded": "Mo to 5 Mo; Cl to 2 Mo (×2); Cl to 3 Mo; O to 3 Mo"}, "top": {"eV_against_the_top_on_the_structures_mesh": 0.0, "parting_Mo1–Cl2_Å": 3.05, "bonded": "Mo to 5 Mo; Cl to 2 Mo (×3); O to 3 Mo"}, "after": {"eV_against_the_top_on_the_structures_mesh": -0.45, "parting_Mo1–Cl2_Å": 3.71, "bonded": "Mo to 6 Mo; Cl to 2 Mo (×3); O to 3 Mo"}}, "at_the_top": {"bonds_to_the_slab_Å": {"Mo1–Mo(s)": [2.68, 2.91, 2.94, 3.1, 3.18], "Cl2–Mo(s)": [2.44, 2.48], "Cl3–Mo(s)": [2.51, 2.6], "Cl5–Mo(s)": [2.43, 2.49], "O6–Mo(s)": [2.03, 2.04, 2.12]}, "own_bonds_Å": {"Mo1–Cl3": 2.52, "Mo1–Cl4": 2.34, "Mo1–Cl5": 2.5, "Mo1–O6": 2.11}, "bader_charge_e": -1.76, "bader_charges_e": {"Mo1": 1.06, "Cl2": -0.44, "Cl3": -0.44, "Cl4": -0.44, "Cl5": -0.45, "O6": -1.06}, "work_function_eV": {"the_layer_alone": 5.36, "with_it": 6.35}, "wavenumbers_cm-1": "101i 66 81 116 121 151 154 175 222 231 252 258 273 303 345 431 505 535", "to_the_nearest_spectators_Å": ["Cl5–O(l) 2.71", "O6–O(l) 2.71", "O6–O(l) 2.78"], "structure_Å": "Mo1 0.00 0.00 0.95; Cl2 -0.04 -2.87 1.98; Cl3 2.47 -0.39 1.30; Cl4 0.17 0.70 3.17; Cl5 -2.14 -0.83 1.94; O6 0.98 1.82 0.54; Mo(s) 0.66 -1.79 -1.60; Mo(s) -1.31 0.06 -1.66; Mo(s) -0.31 2.48 -0.88; Mo(s) 1.76 0.68 -0.97; Mo(s) -1.54 -2.35 0.07; Mo(s) 0.52 -4.26 0.06; Mo(s) 3.56 -1.25 -0.79; Mo(s) -3.63 -0.57 0.04; Mo(s) 2.53 3.19 0.05; O(l) -4.40 0.56 1.42; O(l) -0.94 3.73 0.56; O(l) 1.73 4.37 1.38"}}, "doubts": ["The barrier to getting through the layer from the gas has no estimate here, and may be what limits this step.", "Some of these results are doubtful; see the notes after them."], "notes_on_the_results": {"doubts": ["On PET-MAD 10 of 56 starts of MoOCl4* broke up, so it may split where it reaches the slab, as most of those starts put it in a ready hole in the layer. Its state is only the lowest that stayed whole.", "On PET-MAD 50 of 64 starts of MoOCl4* on the clean face broke up, so it may split as it lands. Its state is only the lowest that stayed whole."]}, "run_times": ["a search for a fragment's layers with the learned potential PET-MAD (92 atoms): 1,956 s on 16 vCPUs (AMD EPYC).", "anneals by molecular dynamics, and relaxations with a learned potential, and not DFT (78 atoms): 146 s on one shared H100.", "relaxations with a learned potential, and not DFT (78 atoms): 1 s on one shared H100.", "rev-vdW-DF2 relaxation of a slab in our DFT code, 5 runs (78 atoms): 87 to 214 s each on 16 vCPUs (AMD EPYC).", "rev-vdW-DF2 single point on a slab in our DFT code, with a search for lower electronic states, 3 runs (78 to 84 atoms): 26 to 427 s each on 16 vCPUs (AMD EPYC).", "a search for a fragment's poses with the learned potential PET-MAD (72 atoms): 441 s on 16 vCPUs (AMD EPYC).", "a search for a step's saddles with the learned potential PET-MAD, 2 runs (72 to 84 atoms): 631 to 1,135 s each on 16 vCPUs (AMD EPYC).", "a search for a fragment's poses among spectators with the learned potential PET-MAD (84 atoms): 670 s on 16 vCPUs (AMD EPYC).", "rev-vdW-DF2 search for a saddle and its ends in our DFT code, with the learned potential PET-MAD choosing the steps (84 atoms): 839 s on 16 vCPUs (AMD EPYC).", "r²SCAN+rVV10 single point on a slab in our DFT code, with a search for lower electronic states, 2 runs (78 to 84 atoms): 300 to 465 s each on 16 vCPUs (AMD EPYC, Intel Xeon).", "optB88-vdW single point on a slab in our DFT code, with a search for lower electronic states, 2 runs (78 to 84 atoms): 74 to 130 s each on 16 vCPUs (AMD EPYC, Intel Xeon).", "RPBE single point on a slab in our DFT code, with a search for lower electronic states, 2 runs (78 to 84 atoms): 58 to 95 s each on 16 vCPUs (AMD EPYC, Intel Xeon).", "rev-vdW-DF2 force constants of an adsorbate by finite differences in our DFT code (84 atoms): 942 s on 16 vCPUs (AMD EPYC)."]}